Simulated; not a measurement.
{"formula": "PdPt3Ag2", "space_group": "P-3m1", "property": "magnetic moments under pressure", "method": {"name": "r²SCAN, from cells of slightly less and more volume with the shape and atoms relaxed, at 0 K", "program": "dft", "known_error": "In our tests of r²SCAN on three strongly magnetic metals, the net moment's fall with pressure was within 12% of the measured one in two of them, but three times too small in YFe₂, and in 29 crystals whose d ln m/d ln V was 1 or more, another meta-GGA found no magnetic order in half, and typically differed by a factor of two in the rest."}, "notes": ["The values leave out spin–orbit coupling."], "caution": "The crystal's structure or ground state is in some doubt; see the notes after the results.", "values": {"log_moment_slope_with_log_volume": 1.12, "hydrostatic_bulk_modulus_GPa": 193}, "structure": {"cell": {"a": 2.774, "c": 14.154}, "sites": [["Pd", "1a", 0, 0, 0], ["Pt", "1b", 0, 0, 0.5], ["Pt", "2d", "1/3", "2/3", 0.1626], ["Ag", "2d", "1/3", "2/3", 0.6691]], "relaxed_in": "r²SCAN", "starting_structure": "a calculated one from the Open Quantum Materials Database"}, "ground_state": {"method": "r²SCAN", "program": "dft", "energy_above_hull_meV_per_atom": 10, "magnetic_order": "ferromagnetic", "kind_of_order_is_decided_in_this_method": false}, "notes_on_the_results": {"notes": ["With 2% less and more volume (steps of 0.02 in ln V), and the shape and atoms relaxed, in the same magnetic order, the pressure changes by +4.07 and −3.64 GPa, which is a bulk modulus of 193 GPa. Each 1% of volume changes a by 0.29% and c by 0.41%.", "The integral of the spin density's size, which is 0.10 μB per atom, changes by −2.27% when squeezed and by +2.19% when stretched, so d ln m/d ln V is 1.12. The net moment changes by −0.011 and +0.011 μB per formula unit.", "The remaining notes are on the crystal's structure and ground state.", "The magnetic order is undecided, since the lowest states are too close to rank with confidence. DFT often gives a metal weak moments that the real one lacks, so this one's may not be real."]}, "run_times": {"this_property": ["r²SCAN relaxation in a fixed cell, 5 runs (6 atoms, 972 k-points, spin-polarised): from 14 s (1 step) to 19 s (3 steps) on 16 vCPUs (AMD EPYC), summing to 80 s."]}}